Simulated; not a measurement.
{"reaction": "IrBr → Ir + Br", "what": "Loss of Br from iridium monobromide as a radical, in the gas", "about": "Each species is calculated as one uncharged molecule in vacuum, in its lowest form found, whatever its form in a real solid, liquid or vapour. Molecules are chosen to fill series, and some have never been made.", "series": ["Loss of Br from MBr as a radical, in the gas", "Loss of X from IrX as a radical, in the gas", "Loss of Br from IrBrₙ as a radical, in the gas"], "method": {"program": "The DFT code, in Gaussian basis sets, with all electrons and scalar relativity (X2C).", "structures": "Shapes, conformers and spins were searched with the learned potential OrbMol-v2. The lowest few of each spin were then relaxed in PBE0-D3(BJ), which also gave the harmonic vibrations. That used x2c-TZVPPall on C and H, and the energies' basis on other atoms.", "energies": "Single points on those structures, each with a search for lower electronic states, in x2c-TZVPPall (quadruple zeta from K on) with added diffuse functions, and with no counterpoise correction. Open shells are unrestricted, and so is a singlet where that lowers it. Each species has the spin that is lowest in ωB97M-V, which is the main method. ωB97M(2) is a double hybrid. Its second-order term can fail badly for a partly filled d shell, above all in the first row.", "CCSD(T)": "On restricted Hartree–Fock orbitals, in x2c-TZVPPall, plus MP2's change on going to x2c-QZVPPall with added diffuse functions. Hf to Hg instead have cc-pwCVTZ-PP and cc-pwCVQZ-PP, with core potentials. The valence is correlated, with any shells just under it, and the rest is frozen. It isn't extrapolated to a complete basis.", "thermal_terms": "An ideal gas at 1 bar, of rigid rotors with PBE0-D3(BJ)'s unscaled harmonic vibrations. The entropy of modes under about 100 cm⁻¹ is damped by Grimme's formula. Only one conformer counts, so entropies and free energies of floppy molecules are rough. All the methods share these terms, and the spin–orbit shift.", "charges_and_bond_orders": "Intrinsic charges and spin populations come from the DFT code's own form of intrinsic atomic orbitals, and bond orders are Wiberg–Mayer indices in similar orbitals.", "spin_orbit_coupling": "Only degenerate radicals' first-order lowering is counted, from their PBE0 orbitals, or for a free atom from the DFT code's built-in PBE atom."}, "check_against_measurements": "This reaction counts as unchecked, as the check had too few cases like it. On 30 measured transition metals' bond enthalpies (nearly all to F, Cl or methyl, and none of them to Zr or Hf), ωB97M-V is off by a mean of 18 kJ/mol (4.8%), and passes the marks that were set beforehand.", "check_of_the_search": "Of 139 random reactions that were searched again, with 2.5 times the effort and other random starts, 0 of 263 species and 2 of 32 saddles came out over 4 kJ/mol lower. The largest fall in a barrier was 41 kJ/mol (13%). The reaction enthalpies moved by a mean of 0.1 kJ/mol (0.04%). That leaves out 1 whose repeat hadn't ended.", "doubts": ["IrBr has a degenerate ground state, whose spin–orbit lowering (about 64 kJ/mol to first order) is treated only roughly, and may be missed in part or wholly. Every method shares that error.", "Ir has a degenerate ground state, whose spin–orbit lowering (about 64 kJ/mol to first order) is treated only roughly, and may be missed in part or wholly. Every method shares that error."], "products_less_reactants": {"enthalpy_at_298_K_kJ_per_mol": {"ωB97M-V": 287.1, "PBE0-D3(BJ)": 296.6, "r²SCAN-D4": 310.7, "ωB97M(2)": 297.9, "CCSD(T)": 275.5}, "agreement": "The 5 values agree on its sign. They span 35 kJ/mol, or 12% of ωB97M-V's.", "its_parts_kJ_per_mol": {"ωB97M-V electronic energy": 301.8, "spin–orbit shift": -15.6, "PBE0-D3(BJ) zero-point energy": -1.7, "heating to 298 K": 2.5}, "PBE0-D3(BJ)_entropy_at_298_K_J_per_mol_K": 101, "ωB97M-V_Gibbs_energy_at_1_bar_kJ_per_mol": {"298 K": 257, "500 K": 236, "700 K": 215}, "D3(BJ)_dispersion's_part_of_PBE0's_value_kJ_per_mol": 3.9}, "the_broken_bond_in_PBE0-D3(BJ)": {"ligand": "Br", "distances_Å": {"Ir–Br": 2.28}, "bond_order": 1.16, "relaxed_force_constant_N_per_m": 257, "ligand's_intrinsic_charge_e": -0.24, "ligand's_Bader_charge_e": -0.26, "electronic_energy_to_part_the_unrelaxed_fragments_kJ_per_mol": 311, "their_relaxation_afterwards_kJ_per_mol": {"the rest": 0, "the ligand": 0}}, "ceilings_on_the_rate": {"method": "A rough ceiling, as no path was searched: the equilibrium constant, times the rate at which the two products would rejoin if every collision of hard spheres 5 Å across did so, and at most kT/h. A barrier to rejoining, a change of spin or the need to line up makes the real rate lower, perhaps by powers of ten. It's the forward rate alone, in the high-pressure limit, so a small molecule at a reactor's pressure can be far slower, and a surface far faster. The rates aren't checked against measurements, and an error of 10 kJ/mol changes one 8-fold at 300 °C. The methods share their entropies, whose error can be tenfold too, and isn't in the spread.", "200 °C": {"log10_of_the_rate_per_s": {"ωB97M-V": -16.7, "PBE0-D3(BJ)": -17.7, "r²SCAN-D4": -19.3, "ωB97M(2)": -17.9, "CCSD(T)": -15.4}, "spread_across_methods_in_powers_of_ten": 3.9, "in_ωB97M-V": {"set_by": "the products' parting", "ΔH_kJ_per_mol": 288, "log10_of_the_prefactor_of_exp(−ΔH/RT)_per_s": 15.1}}, "300 °C": {"log10_of_the_rate_per_s": {"ωB97M-V": -11.2, "PBE0-D3(BJ)": -12.0, "r²SCAN-D4": -13.3, "ωB97M(2)": -12.2, "CCSD(T)": -10.1}, "spread_across_methods_in_powers_of_ten": 3.2, "in_ωB97M-V": {"set_by": "the products' parting", "ΔH_kJ_per_mol": 288, "log10_of_the_prefactor_of_exp(−ΔH/RT)_per_s": 15.1}}, "400 °C": {"log10_of_the_rate_per_s": {"ωB97M-V": -7.3, "PBE0-D3(BJ)": -8.0, "r²SCAN-D4": -9.1, "ωB97M(2)": -8.1, "CCSD(T)": -6.4}, "spread_across_methods_in_powers_of_ten": 2.7, "in_ωB97M-V": {"set_by": "the products' parting", "ΔH_kJ_per_mol": 289, "log10_of_the_prefactor_of_exp(−ΔH/RT)_per_s": 15.1}}}, "species": [{"species": "IrBr", "name": "iridium monobromide", "formula": "BrIr", "spin": "triplet", "⟨S²⟩_in_ωB97M-V": 2.006, "spins_tried": ["singlet", "triplet", "quintet"], "electronic_energies_of_other_low_spins_over_this_one_kJ_per_mol": {"broken-symmetry singlet (a mixture of spins, with ⟨S²⟩ = 1.00 in ωB97M-V)": {"ωB97M-V": 34.6, "PBE0-D3(BJ)": 32.0, "r²SCAN-D4": 35.5, "ωB97M(2)": 32.4}}, "starts_relaxed": {"by the learned potential": 30, "by DFT, until clearly higher": 3}, "in_PBE0-D3(BJ)": {"bonds_to_the_centre": [{"ligand": "Br", "count": 1, "distances_Å": {"Ir–Br": 2.28}, "bond_order": 1.16, "relaxed_force_constant_N_per_m": 257, "ligand's_intrinsic_charge_e": -0.24}], "centre's_charge_e": {"intrinsic": 0.24, "Bader": 0.26}, "centre's_intrinsic_spin_population": 1.89, "dipole_moment_D": 2.64, "highest_filled_level_eV": -6.71, "orbital_gap_eV": 3.23, "zero_point_energy_kJ_per_mol": 1.7, "entropy_at_298_K_J_per_mol_K": 267, "strongest_harmonic_infrared_bands_[cm⁻¹,km/mol]": [[278, 11]], "atoms_Å": "Ir 0.000 0.000 0.000; Br -2.229 0.070 -0.475"}}, {"species": "Ir", "name": "iridium atom", "formula": "Ir", "spin": "quartet", "⟨S²⟩_in_ωB97M-V": 3.756, "spins_tried": ["doublet", "quartet"], "electronic_energies_of_other_low_spins_over_this_one_kJ_per_mol": {"broken-symmetry doublet (a mixture of spins, with ⟨S²⟩ = 1.75 in ωB97M-V)": {"ωB97M-V": 50.1, "PBE0-D3(BJ)": 49.2, "r²SCAN-D4": 46.2, "ωB97M(2)": 56.3}}, "in_PBE0-D3(BJ)": {"centre's_intrinsic_spin_population": 3.0, "dipole_moment_D": 0.0, "highest_filled_level_eV": -6.04, "orbital_gap_eV": 2.54, "zero_point_energy_kJ_per_mol": 0.0, "entropy_at_298_K_J_per_mol_K": 194, "atoms_Å": "Ir 0.000 0.000 0.000"}}, {"species": "Br", "name": "bromine atom", "formula": "Br", "smiles": "[Br]", "spin": "doublet", "⟨S²⟩_in_ωB97M-V": 0.752}], "run_times": ["search over shapes, conformers and spins, with the learned potential OrbMol-v2 (2 atoms): 9 s on 4 vCPUs (Intel Xeon).", "PBE0-D3(BJ) relaxations and vibrations, in the DFT code, 3 runs (1 to 2 atoms): 7 to 522 s each on 4 vCPUs (AMD EPYC, Intel Xeon).", "single points in four functionals, with PBE0's charges and bond orders, in the DFT code, 5 runs (1 to 2 atoms): 12 to 246 s each on 4 vCPUs (AMD EPYC, Intel Xeon).", "PBE0 single points without and with spin–orbit coupling, in the DFT code, 3 runs (1 to 2 atoms): 3 to 27 s each on 4 vCPUs (AMD EPYC).", "CCSD(T) in a triple-zeta basis, and MP2 in a quadruple-zeta one, in the DFT code (2 atoms): 90 s on 8 vCPUs (AMD EPYC).", "CCSD(T) in a triple-zeta basis, and MP2 in a quadruple-zeta one, in the DFT code, 2 runs (1 atoms): 4 to 22 s each on 4 vCPUs (AMD EPYC).", "PBE0-D3(BJ) single points of the two unrelaxed fragments, in the DFT code (1 atoms): 15 s on 4 vCPUs (AMD EPYC)."]}